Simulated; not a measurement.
{"formula": "Sr3Cu4Al4", "space_group": "I-43m", "property": "optical response and colour of a metal", "method": {"name": "r²SCAN", "program": "dft", "known_error": "In our tests on 21 metals, its reflectance near 633 nm missed the measured one by 4 percentage points in the median, but by 19 to 28 in copper, TiN and AuAl₂, and in an earlier test by 38 in VN."}, "notes": ["The spectrum is that of independent particles, without local fields or spin–orbit coupling. The free electrons' damping isn't calculated, but taken as 0.1 eV. The transitions between bands are smeared by 0.1 eV, and their lifetimes, which would smooth peaks and dips, are left out.", "A reflectance is a flat surface's at normal incidence, and the colour is that of its mirror reflection in daylight. They and ε are means over polarisations. The film is free-standing and has that mean ε, and the sunlight is AM1.5G. The sphere is far smaller than the wavelength, and a value for a range is a mean over photon energy.", "r²SCAN puts the filled d bands of Cu too high, so any transitions from them begin too low, in a true metal by some tenths of an eV.", "The lowest plasmon is taken as the first energy at which ε₁ rises through zero with an ε₂ under 2, or under 5 if that zero is sharp. The strongest peak of energy loss can lie far higher. Over 8 eV ε₁ often grazes zero, so the plasmon can be many eV wide, and another zero could have counted. Its energy hasn't been tested against measurement."], "structure": {"cell": {"a": 7.807}, "sites": [["Sr", "6b", 0, 0.5, 0.5], ["Cu", "8c", 0.1875, 0.1875, 0.1875], ["Al", "8c", 0.3701, 0.3701, 0.3701]], "relaxed_in": "r²SCAN", "starting_structure": "a calculated one from the Alexandria database"}, "values": {"unscreened_plasma_energy_of_free_electrons_eV": 2.58, "lowest_plasmon_eV": 11.18, "interband_onset_eV": null, "reflectance_percent": {"450 nm": 52, "550 nm": 59, "633 nm": 60, "650 nm": 60}, "permittivity_at_633_nm": {"ε1": -5.8, "ε2": 20}, "interband_ε2": {"0.5 eV": 42, "0.75 eV": 48, "1 eV": 38, "1.25 eV": 27, "1.5 eV": 28, "2 eV": 19, "3 eV": 9.4, "5 eV": 4.4}, "plasmonic_quality_−ε1/ε2_at_633_nm": 0.29, "colour_CIELAB": {"L*": 81, "a*": -2, "b*": 5, "C*": 6}, "sunlight_absorbed_by_an_opaque_piece_percent": 40, "daylight_through_a_10_nm_film_percent": 26, "absorption_of_a_small_sphere_in_water_um2_per_um3": {"400 to 700 nm": 21, "700 to 1350 nm": 5.2}, "mean_interband_ε2_from_800_to_2500_nm": 38}, "ground_state": {"method": "r²SCAN", "program": "dft", "energy_above_hull_meV_per_atom": 78, "magnetic_order": "none"}, "notes_on_the_results": {"notes": ["The mean ε₁ first rises through zero at 0.44 eV, but with an ε₂ of 44 that is too damped to count as a plasmon. The lowest zero that is sharp, or has little loss, is the plasmon at 11.18 eV.", "Up to 8 eV, the mean ε₂ of the transitions between bands has a local peak of 53 at 0.8 eV. It is already over 1 at 0.3 eV, the lowest energy that is looked at, so no onset is given. A clear window, in which it stays under 1 just above the plasmon, is looked for only where the plasmon lies under 5 eV.", "The absorption of a small sphere of it in water has no strong, clear peak between 0.5 and 5 eV, but rises to 121 μm² per μm³ by 5 eV. The sphere's plasmon needs ε₁ near −3.5 and a small ε₂."]}, "run_times": {"this_property": ["r²SCAN single point with independent-particle optics (11 atoms, 7×7×7 k-mesh, 144 bands, k·p interpolation between the k-points): 46 s on 4 vCPUs (AMD EPYC)."]}}